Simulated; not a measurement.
{"material": "amorphous Hf₈₇Lu₁₃ oxynitride with 31% N", "family": "amorphous high-κ oxides", "design": {"base": "Hf", "second": "Lu", "second_percent": 13, "third": null, "third_percent": 0, "fourth": null, "fourth_percent": 0, "nitrogen": 31}, "nominal_atomic_percent": {"Hf": 32.52, "Lu": 4.86, "N": 19.41, "O": 43.21}, "method": "One cell of this glass, which learned potentials quenched from the melt and DFT then relaxed. One cell's values scatter about the glass's. Springs kept the hot anions from pairing. So fast a quench leaves more disorder than a real glass has, and the composition may really crystallise or unmix. VASP then calculated the cells in r²SCAN+rVV10 at one k-point, without spin. A cell counts as relaxed if no force is over 0.15 eV/Å. A learned potential proposes how the ions follow a strain or a field, and directions in which it slides are pinned. That can leave one cell's modulus a fifth too high. The moduli are Voigt's averages, an upper bound. Neighbours are counted within 1.32 times the cation's usual distance to its three nearest anions, and their means are over the cations. The mean bond length averages each kind of bond's median. The formation energy is from the elements' crystals and molecules, whose runs had their own cutoff and k-meshes, with no correction. The electrons' responses are plain r²SCAN's. The spectrum is of independent electrons on a finer mesh, with the empty bands raised by HSE06's shift. Tauc's line is fitted where α is 30,000 to 200,000 per cm, and no gap is given where it ends well below the cells' lowest transitions. The index is at 633 nm, from ε∞ in a finite field, with that spectrum's dispersion.", "check_against_measurements": {"summary": "Against measurements on dense films and bulk glasses of oxides and oxynitrides, this method's mean error, and its root-mean-square error in a change, were: density 1% low and 5% (45 cases); Young's modulus 18% low and 21% (29 cases); index 1% high and 3% (34 cases); dielectric constant κ 3% low and 37% (76 cases); Tauc gap 13% low and 23% (31 cases, and 1 with no value). Over amorphous materials of all sorts, they were 1% high and 2% for 50 bond lengths, and 1% high and 13% for 53 coordination numbers. No formation energy or thermal conductivity was compared.", "properties": {"density": {"bar": "met", "least_change_taken_as_resolved": "12%"}, "Young's modulus": {"bar": "missed, with an error in a change of 21% (23% among films), against a bar of 11% and 64% for predicting no change", "least_change_taken_as_resolved": "26%"}, "refractive index": {"bar": "missed, with an error in a change of 4.1% among films, against a bar of 3.5% and 19% for predicting no change", "least_change_taken_as_resolved": "7%"}, "dielectric constant κ": {"bar": "missed, with an error in a change of 37% (45% among films), against a bar of 15% and 90% for predicting no change", "least_change_taken_as_resolved": "57%"}, "Tauc gap": {"bar": "missed, with an error in a change of 23%, against a bar of 9% and 39% for predicting no change", "least_change_taken_as_resolved": "26%"}, "mean bond length": {"bar": "missed, with an error in a change of 2.7% among films, against a bar of 2% and 22% for predicting no change", "least_change_taken_as_resolved": "4%"}, "mean coordination number": {"bar": "missed, with an error in a change of 13% (15% among films), against a bar of 10% and 69% for predicting no change", "least_change_taken_as_resolved": "17%"}}}, "atoms_in_the_cell": {"Hf": 31, "Lu": 5, "N": 19, "O": 41}, "density_g_per_cm3": 9.833, "youngs_modulus_gpa": 153.191, "mean_coordination": 6.056, "mean_bond_length_angstrom": 2.157, "formation_energy_ev_per_atom": -3.046, "bulk_modulus_gpa": 117.483, "shear_modulus_gpa": 59.715, "failures": [], "structure_from_the_learned_potential": {"cubic_cell_side_angstrom": 10.764, "positions_angstrom": {"Hf": [[1.17, 6.647, 0.905], [8.512, 2.486, 4.26], [3.971, 9.295, 0.679], [1.092, 9.264, 9.709], [3.405, 4.323, 1.38], [1.141, 6.499, 3.908], [9.498, 10.014, 7.501], [8.212, 9.64, 4.645], [5.485, 4.461, 3.954], [5.179, 1.163, 3.245], [6.891, 6.569, 6.59], [8.648, 5.691, 3.596], [0.001, 7.116, 7.148], [3.474, 6.973, 9.17], [2.373, 10.269, 3.991], [7.687, 10.64, 1.883], [1.841, 2.935, 3.993], [1.955, 0.987, 6.995], [10.446, 4.079, 6.239], [6.783, 0.475, 7.934], [8.872, 7.459, 1.09], [6.533, 3.469, 6.51], [4.163, 1.04, 9.178], [0.004, 9.771, 2.151], [5.979, 6.247, 0.846], [3.099, 8.824, 6.74], [6.851, 8.759, 9.662], [9.865, 1.478, 10.087], [1.537, 3.885, 8.82], [3.511, 5.746, 6.167], [5.417, 8.229, 3.788]], "Lu": [[2.103, 1.33, 1.014], [7.301, 3.142, 1.098], [10.435, 4.12, 1.117], [8.419, 5.304, 9.241], [5.018, 4.06, 9.141]], "N": [[2.365, 5.854, 2.421], [0.218, 5.219, 7.902], [9.005, 9.096, 2.752], [3.602, 10.629, 7.591], [6.353, 10.145, 3.504], [6.397, 2.501, 4.433], [7.163, 5.183, 5.061], [7.409, 6.678, 2.359], [6.492, 5.007, 7.825], [8.715, 3.825, 2.686], [10.385, 6.35, 2.49], [5.42, 4.565, 1.951], [2.492, 8.058, 0.115], [5.798, 10.619, 9.683], [1.875, 8.001, 8.241], [4.49, 7.282, 7.238], [3.62, 10.686, 2.299], [5.752, 2.196, 8.017], [7.511, 6.953, 10.345]], "O": [[10.644, 2.844, 4.564], [8.059, 9.394, 0.354], [1.286, 8.644, 3.268], [0.31, 0.108, 0.364], [3.735, 2.644, 0.009], [1.547, 10.019, 5.896], [9.061, 3.379, 10.323], [8.755, 1.314, 0.951], [1.841, 4.639, 5.073], [8.626, 3.173, 6.3], [1.684, 4.982, 10.643], [6.661, 4.487, 10.424], [0.677, 2.661, 7.256], [6.202, 1.379, 1.628], [3.789, 2.959, 3.153], [3.879, 9.073, 4.771], [10.144, 8.516, 8.664], [0.451, 0.147, 8.35], [8.595, 0.79, 8.697], [2.925, 2.425, 8.229], [8.693, 6.605, 7.402], [2.811, 10.645, 10.271], [10.225, 5.933, 5.218], [0.778, 2.58, 10.255], [7.519, 9.175, 7.859], [9.741, 8.84, 5.914], [4.205, 5.572, 10.585], [10.763, 8.421, 0.589], [5.004, 8.038, 10.044], [2.636, 1.398, 5.044], [8.759, 0.686, 3.546], [6.984, 8.074, 5.102], [1.008, 0.623, 2.938], [4.59, 4.072, 5.848], [4.958, 7.919, 1.859], [1.487, 3.188, 2.017], [9.982, 5.955, 0.02], [3.166, 5.094, 8.195], [8.09, 0.259, 6.182], [1.883, 7.138, 5.782], [4.618, 6.346, 4.501]]}}, "structure_relaxed_by_dft": {"cubic_cell_side_angstrom": 10.737, "positions_angstrom": {"Hf": [[1.182, 6.644, 0.893], [8.509, 2.474, 4.248], [4.026, 9.303, 0.625], [1.106, 9.256, 9.685], [3.383, 4.32, 1.377], [1.114, 6.503, 3.894], [9.515, 10.013, 7.47], [8.2, 9.606, 4.64], [5.446, 4.428, 3.953], [5.149, 1.123, 3.278], [6.837, 6.578, 6.615], [8.571, 5.736, 3.642], [10.734, 7.115, 7.13], [3.457, 6.945, 9.148], [2.385, 10.206, 3.971], [7.644, 10.61, 1.868], [1.832, 2.865, 3.969], [1.996, 0.998, 6.955], [10.457, 4.074, 6.198], [6.757, 0.434, 7.895], [8.858, 7.453, 1.096], [6.523, 3.445, 6.485], [4.165, 1.051, 9.165], [10.722, 9.801, 2.149], [5.948, 6.254, 0.823], [3.121, 8.799, 6.704], [6.863, 8.705, 9.614], [9.824, 1.481, 10.072], [1.53, 3.869, 8.806], [3.467, 5.697, 6.138], [5.458, 8.139, 3.738]], "Lu": [[2.103, 1.331, 1.005], [7.221, 3.154, 1.125], [10.361, 4.116, 1.165], [8.417, 5.278, 9.207], [4.989, 4.046, 9.108]], "N": [[2.357, 5.873, 2.408], [0.197, 5.199, 7.89], [8.976, 9.086, 2.742], [3.626, 10.607, 7.557], [6.325, 10.099, 3.516], [6.378, 2.475, 4.436], [7.105, 5.177, 5.077], [7.328, 6.758, 2.396], [6.484, 4.971, 7.814], [8.632, 3.868, 2.71], [10.324, 6.316, 2.495], [5.412, 4.555, 1.942], [2.507, 8.063, 0.079], [5.767, 10.538, 9.689], [1.859, 7.989, 8.203], [4.495, 7.25, 7.223], [3.602, 10.669, 2.261], [5.767, 2.17, 8.027], [7.519, 6.92, 10.341]], "O": [[10.603, 2.821, 4.515], [8.044, 9.365, 0.347], [1.245, 8.628, 3.256], [0.311, 0.125, 0.352], [3.729, 2.632, 0.012], [1.564, 10.001, 5.881], [9.016, 3.362, 10.308], [8.746, 1.319, 0.992], [1.8, 4.591, 5.056], [8.616, 3.191, 6.253], [1.706, 4.987, 10.601], [6.633, 4.505, 10.394], [0.713, 2.659, 7.203], [6.157, 1.356, 1.646], [3.779, 2.993, 3.15], [3.897, 9.026, 4.731], [10.108, 8.529, 8.656], [0.475, 0.177, 8.309], [8.563, 0.716, 8.716], [2.944, 2.434, 8.212], [8.658, 6.62, 7.398], [2.801, 10.629, 10.225], [10.182, 5.931, 5.219], [0.768, 2.582, 10.229], [7.466, 9.121, 7.788], [9.739, 8.814, 5.889], [4.179, 5.549, 10.569], [0.007, 8.419, 0.617], [5.034, 7.942, 10.024], [2.712, 1.363, 5.006], [8.732, 0.668, 3.537], [7.027, 8.003, 5.06], [1.029, 0.663, 2.957], [4.55, 4.026, 5.849], [4.909, 7.906, 1.834], [1.491, 3.207, 2.005], [9.982, 5.942, 0.026], [3.136, 5.094, 8.156], [8.08, 0.27, 6.174], [1.87, 7.11, 5.768], [4.591, 6.31, 4.498]]}}, "run_times": ["melt and quench on the learned potential PET-MAD-S 1.6 (with VASP's single points, to correct its pressure), 6 runs (96 to 102 atoms): 4,231 to 6,561 s each on 4 vCPUs (Intel Xeon).", "r²SCAN+rVV10 relaxation in VASP, 6 runs (96 to 102 atoms): 1,178 to 6,562 s each on 16 vCPUs (AMD EPYC, Intel Xeon).", "r²SCAN response to a field in VASP, 3 runs (99 to 102 atoms): 1,319 to 6,287 s each on 16 vCPUs (AMD EPYC, Intel Xeon).", "r²SCAN+rVV10 force constants in VASP, 3 runs (99 to 102 atoms): 762 to 1,410 s each on 16 vCPUs (AMD EPYC, Intel Xeon).", "r²SCAN+rVV10 elastic constants in VASP, 5 runs (96 to 102 atoms): 1,062 to 2,000 s each on 16 vCPUs (AMD EPYC, Intel Xeon).", "HSE06 levels in VASP, 3 runs (99 to 102 atoms): 432 to 490 s each on 16 vCPUs (AMD EPYC).", "r²SCAN optical spectrum in VASP, 3 runs (99 to 102 atoms): 618 to 1,113 s each on 16 vCPUs (AMD EPYC, Intel Xeon)."]}